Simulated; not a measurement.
{"formula": "Zr5Ge3", "space_group": "P6_3/mcm", "property": "relaxed structure and ground state", "method": {"name": "BLYP", "program": "dft", "in_general": "The crystal is relaxed with density functional theory in a plane-wave PAW code, using BLYP, a GGA functional, with spin. DFT starts from a learned potential's guess (PET-MAD or PET-OMat) where that lies near the starting structure, and from the starting structure too where the guess goes far. A few collinear magnetic orders are tried wherever a moment survives, and the relaxation keeps the starting symmetry unless such an order lowers it. All this is at 0 K, for perfectly ordered crystals, without zero-point energy, spin–orbit coupling, a Hubbard U or long-range dispersion forces."}, "values": {"volume_Å3_per_atom": 20.8, "density_g_per_cm3": 6.73, "formation_energy_eV_per_atom": -0.662, "band_gap_eV": 0.0, "magnetic_order": "none"}, "structure": {"cell": {"a": 8.199, "c": 5.716}, "sites": [["Zr", "4d", "1/3", "2/3", 0], ["Zr", "6g", 0.2547, 0, 0.25], ["Ge", "6g", 0.6147, 0, 0.25]], "relaxed_in": "BLYP", "starting_structure": "a calculated one from the Materials Project", "before_relaxation": {"space_group": "P6_3/mcm", "cell": {"a": 8.077, "c": 5.62}, "sites": [["Zr", "4d", "1/3", "2/3", 0], ["Zr", "6g", 0.2541, 0, 0.25], ["Ge", "6g", 0.6119, 0, 0.25]]}}, "notes_on_the_results": {"notes": ["Relaxed Zr₅Ge₃: space group P6_3/mcm, 16 atoms in the primitive cell, 20.80 Å³ per atom, 6.73 g/cm³", "Neighbours: Zr1 has 8 Zr (2 at 2.86 and 6 at 3.42 Å) and 6 Ge at 2.92 Å. Zr2 has 5 Ge (2 at 2.78, 1 at 2.95 and 2 at 3.05 Å) and 10 Zr (4 at 3.42, 4 at 3.54 and 2 at 3.62 Å). Ge has 9 Zr at 2.78 to 3.05 Å. The shortest Ge–Ge distance is 3.42 Å.", "Formation energy: −0.662 eV per atom, from hcp Zr (space group P6_3/mmc) and Ge (space group Fd-3m).", "Magnetism: no moments. No lower state came from starting with parallel or opposed spins.", "Band gap (BLYP): none, so it is a metal. The density of states at the Fermi level, averaged over about 0.1 eV, is 0.53 per eV per atom."]}, "run_times": {"this_calculation": ["BLYP single point, 10 runs (16 atoms): from 8 s (150 k-points, light settings) to 24 s (150 k-points, spin-polarised, light settings) on 4 vCPUs (AMD EPYC), summing to 2.5 min.", "BLYP single point, 2 runs (32 atoms, spin-polarised, light settings): 20 s (75 k-points) and 46 s (108 k-points) on 16 vCPUs.", "BLYP relaxation, 2 runs (16 atoms): 7 s (324 k-points, 3 steps) and 11 s (175 k-points, 6 steps) on 16 vCPUs.", "BLYP single point with band energies (16 atoms, 175 k-points, bands at 78 k-points): 10 s on 16 vCPUs (AMD EPYC).", "Together these used 35 vCPU-minutes."]}}